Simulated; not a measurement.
{"material": "amorphous SiO₂/largely crystalline HfO₂ with an oxide layer of 50% Lu and 50% Pm", "family": "dipole layers between amorphous silica and largely crystalline hafnia", "design": {"dopant": "Lu", "codopant": "Pm", "share": 50}, "added_cations_1e14_per_cm2": {"Lu": 3.63, "Pm": 3.63}, "method": "Learned potentials made this structure. NEP89 quenched the two films, and PET-MAD relaxed them, and then, with every mass set to 25 u, melted the middle of the stack at 5000 K, held it at 3200 K for 4.5 ps, cooled it to 1400 K in 9 ps and then to 100 K, and relaxed it. r²SCAN in our DFT code at 500 eV (PAW, Γ point, dipole correction) then relaxed it for up to 12 steps, towards 0.12 eV/Å. Atoms tagged 0 stayed where the potentials put them, and those tagged 2 moved as one body. The undoped stacks' and crystalline oxides' values were calculated beforehand in our DFT code, with the same PAW files. A threshold shift is the vacuum step of a blank, which is the same stack with a layer of HfO₂, less this stack's. The learned potential is poor for open 4f shells, so it melted La in place of Pm, and only the DFT relaxation tells the two apart. There Pm is trivalent, with its 4f electrons held in the core, so their levels are left out of the gap.", "check_against_measurements": "This method missed its check: for six elements, differences between mean shifts were 0.32 V off, where 0.25 was allowed and predicting no change gives 0.44. That supports a large change's direction, and not its size. The other quantities are unchecked. No measured shift was compared for Lu. No measured shift was compared for Pm.", "limits": "There is no silicon channel, gate metal or fixed charge, and the layer was put at the interface by hand. The potentials have no explicit long-range electrostatics. PET-MAD's energies favour large dipoles more than r²SCAN's do, so it probably exaggerates differences between layers. The slab's free faces can set its gap. The melt's height is fixed by an assumed volume for each oxide, which the added thickness mostly repeats.", "note": "This is one small glass. Its step scatters from glass to glass by 0.6 to 1.2 V, depending on the layer, so only the mean of many is a prediction. A state's shares are as our DFT code divides it among the atoms, and another division would give other shares.", "caution": "Some of these results are doubtful; see the notes after them.", "zero_of_the_shifts": "The blank only adds HfO₂ to HfO₂, which should shift nothing, yet its vacuum step lies 0.26 ± 0.05 V from that of the stack with no layer, for an unknown cause. So the zero of these shifts is unsure by about that much, and those from the blank were mostly more negative than the measured ones.", "threshold_shift_of_all_cells_V": {"mean": -0.48, "standard_error": 0.073, "cells": 127, "mean_from_the_stack_with_no_layer": -0.215}, "r2SCAN": {"vacuum_step_hafnia_less_silica_eV": -1.999, "slab_gap_eV": 4.062, "highest_filled_state_shares": {"O": 0.91, "Si": 0.03, "Hf": 0.0, "Lu": 0.05, "Pm": 0.0}, "lowest_empty_state_shares": {"O": 0.43, "Si": 0.01, "Hf": 0.55, "Lu": 0.01, "Pm": 0.01}, "threshold_shift_V": 0.354, "largest_force_left_eV_per_angstrom": 0.363, "dopants": {"Lu": {"effective_coordination_number": 4.19, "oxygen_bond_angstrom": 2.16, "share_of_its_oxygens_on_Si": 0.71, "share_of_its_oxygens_on_Hf": 0.24}, "Pm": {"effective_coordination_number": 5.56, "oxygen_bond_angstrom": 2.376, "share_of_its_oxygens_on_Si": 0.56, "share_of_its_oxygens_on_Hf": 0.44}}, "Si_O_Si_bridges": 39, "oxygens_on_one_Si": 18, "O_O_bonds": 0}, "structure_from_the_learned_potentials": {"cell_angstrom": [10.5, 10.5, 29.0], "elements": "O Si Si O O Si Si O O Si O O Si O O O O O Si O O O O O O O O O Si O O Si O O O Si Si O O O Si O O O Si O O Si O O Si Si Si O Si O O O O Si O O Si Si Si O Si Si O O O O O O Hf O Hf Hf O O O O Hf Hf O Hf O O O O O O Hf Hf O O Hf Hf O O Hf O O Hf Hf O O O O Hf Hf O O Hf O O Hf O O O O O Hf O O Hf O Hf O Hf O O O O Hf O O O Hf O O O O Hf O O O O Lu Pm O Lu O O Pm Pm O Lu O O O O Lu Pm", "tags": "01110100000101101000111101010101000000001111011110100011100101011101100111221122212122111222121122112212222111121121112212121211122222121122112111111111111111111111", "positions_angstrom": [[0.079, 10.281, 7.567], [7.985, 2.464, 11.664], [7.647, 5.86, 10.322], [0.793, 3.371, 9.673], [1.404, 2.57, 7.363], [6.892, 3.428, 8.986], [5.028, 10.358, 6.931], [2.867, 2.865, 5.253], [10.083, 4.404, 7.587], [9.795, 4.608, 5.975], [2.537, 8.238, 8.335], [7.714, 2.496, 10.022], [1.362, 2.436, 5.742], [4.606, 0.783, 10.834], [9.594, 2.654, 11.752], [9.0, 10.304, 5.408], [7.604, 7.431, 10.23], [5.268, 10.115, 8.51], [1.043, 3.939, 8.163], [8.203, 4.44, 5.624], [8.836, 9.17, 9.155], [9.008, 9.242, 11.856], [10.441, 6.908, 12.74], [0.937, 9.05, 10.074], [4.459, 1.349, 6.628], [3.542, 0.358, 15.671], [0.972, 0.906, 5.351], [4.697, 8.624, 10.895], [0.024, 10.211, 5.93], [9.942, 7.679, 15.292], [4.045, 9.175, 6.398], [4.868, 4.689, 10.644], [6.815, 3.069, 7.407], [0.403, 8.743, 5.408], [2.076, 5.134, 7.768], [9.358, 0.05, 8.619], [3.682, 5.298, 7.99], [0.218, 3.483, 5.215], [10.279, 6.094, 5.526], [7.656, 1.917, 5.288], [5.017, 8.283, 12.463], [9.222, 0.396, 15.176], [6.193, 5.592, 11.114], [1.059, 4.72, 11.922], [0.621, 7.326, 6.148], [3.945, 5.483, 9.582], [8.604, 5.726, 14.416], [5.265, 10.01, 10.146], [6.826, 9.904, 10.606], [2.228, 7.192, 5.938], [2.764, 1.86, 15.428], [4.264, 2.882, 6.099], [7.805, 0.562, 6.153], [8.265, 0.832, 7.698], [0.242, 2.168, 10.654], [5.448, 3.453, 9.764], [7.49, 4.96, 8.999], [6.435, 10.212, 6.149], [4.238, 3.925, 7.356], [0.097, 5.899, 11.428], [4.31, 6.599, 7.237], [0.744, 6.552, 10.079], [3.308, 7.849, 6.947], [10.118, 6.365, 14.303], [1.092, 7.834, 9.06], [1.211, 1.566, 15.729], [7.058, 3.302, 5.836], [8.095, 8.924, 10.557], [1.296, 1.347, 11.521], [5.545, 3.432, 5.22], [0.199, 7.421, 7.733], [8.996, 5.461, 11.139], [9.564, 7.276, 20.205], [5.017, 2.136, 17.808], [4.202, 3.744, 22.259], [0.32, 3.747, 23.734], [5.624, 8.988, 19.622], [3.279, 8.962, 14.494], [5.618, 5.499, 21.777], [3.088, 5.494, 21.971], [2.762, 0.243, 23.782], [4.522, 3.682, 19.982], [6.866, 1.993, 23.36], [8.371, 3.702, 18.325], [8.339, 5.495, 21.972], [6.867, 8.993, 23.36], [9.674, 3.74, 20.129], [1.686, 9.314, 18.28], [5.556, 4.601, 14.804], [8.011, 7.243, 23.784], [5.571, 3.747, 23.732], [5.615, 1.997, 21.774], [5.9, 3.358, 16.233], [1.617, 8.992, 23.361], [7.388, 2.609, 19.585], [2.271, 1.787, 18.966], [1.617, 5.493, 23.362], [4.203, 7.245, 22.261], [7.431, 1.162, 12.468], [1.457, 7.054, 19.276], [1.616, 1.994, 23.36], [0.321, 0.247, 23.733], [1.607, 9.507, 13.776], [9.454, 3.744, 22.26], [9.453, 7.246, 22.26], [0.32, 7.249, 23.736], [0.366, 1.998, 21.776], [6.507, 0.063, 18.599], [10.078, 0.287, 20.046], [0.174, 8.886, 19.535], [5.383, 5.667, 19.43], [3.089, 8.993, 21.972], [9.316, 5.497, 18.112], [0.147, 5.596, 19.65], [8.012, 0.243, 23.782], [6.648, 7.279, 19.053], [5.484, 0.09, 16.783], [6.466, 4.682, 17.97], [2.761, 7.241, 23.784], [3.088, 1.996, 21.971], [4.268, 7.389, 20.052], [8.338, 8.995, 21.972], [3.158, 3.453, 18.369], [2.763, 3.743, 23.785], [3.298, 3.12, 16.357], [9.452, 0.245, 22.259], [4.533, 0.171, 20.233], [5.671, 1.776, 19.667], [4.504, 9.037, 17.92], [4.202, 0.245, 22.259], [5.57, 0.248, 23.732], [0.368, 5.499, 21.777], [8.339, 1.995, 21.97], [5.57, 7.248, 23.735], [2.976, 7.7, 18.094], [0.367, 8.998, 21.776], [2.989, 2.488, 13.936], [9.887, 2.351, 17.827], [6.867, 5.493, 23.361], [5.617, 8.997, 21.777], [1.453, 4.184, 19.021], [2.669, 7.957, 16.109], [8.013, 3.743, 23.784], [0.437, 2.084, 19.569], [7.906, 3.25, 16.362], [6.445, 7.654, 12.909], [6.582, 9.202, 15.969], [4.143, 4.244, 12.003], [0.616, 9.892, 11.853], [8.114, 7.293, 17.078], [5.962, 1.533, 15.36], [9.72, 2.3, 15.674], [7.089, 3.57, 12.434], [3.828, 5.633, 18.162], [7.594, 9.821, 13.853], [0.5, 9.61, 16.151], [9.529, 8.801, 17.89], [6.816, 5.463, 13.37], [4.924, 9.721, 13.356], [3.798, 7.461, 13.208], [0.803, 5.299, 14.663], [9.928, 0.997, 9.801], [2.405, 4.554, 13.404], [5.02, 1.919, 12.665]]}, "structure_after_r2SCAN": {"cell_angstrom": [10.5, 10.5, 29.0], "elements": "O Si Si O O Si Si O O Si O O Si O O O O O Si O O O O O O O O O Si O O Si O O O Si Si O O O Si O O O Si O O Si O O Si Si Si O Si O O O O Si O O Si Si Si O Si Si O O O O O O Hf O Hf Hf O O O O Hf Hf O Hf O O O O O O Hf Hf O O Hf Hf O O Hf O O Hf Hf O O O O Hf Hf O O Hf O O Hf O O O O O Hf O O Hf O Hf O Hf O O O O Hf O O O Hf O O O O Hf O O O O Lu Pm O Lu O O Pm Pm O Lu O O O O Lu Pm", "tags": "01110100000101101000111101010101000000001111011110100011100101011101100111221122212122111222121122112212222111121121112212121211122222121122112111111111111111111111", "positions_angstrom": [[0.079, 10.281, 7.567], [8.026, 2.666, 11.642], [7.799, 5.826, 10.236], [0.759, 3.423, 9.679], [1.404, 2.57, 7.363], [6.946, 3.533, 8.934], [5.028, 10.358, 6.931], [2.867, 2.865, 5.253], [10.083, 4.404, 7.587], [9.795, 4.608, 5.975], [2.537, 8.238, 8.335], [7.908, 2.793, 9.996], [1.362, 2.436, 5.742], [4.481, 0.809, 10.71], [9.653, 2.601, 11.84], [9.0, 10.304, 5.408], [7.816, 7.386, 10.353], [5.268, 10.115, 8.51], [1.043, 3.939, 8.163], [8.203, 4.44, 5.624], [8.684, 9.234, 9.138], [8.904, 9.374, 11.857], [10.292, 6.826, 12.639], [0.782, 9.056, 9.981], [4.459, 1.349, 6.628], [3.386, 0.525, 15.372], [0.972, 0.906, 5.351], [4.503, 8.634, 10.773], [0.024, 10.211, 5.93], [9.976, 7.731, 15.124], [4.045, 9.175, 6.398], [4.946, 4.735, 10.587], [6.815, 3.069, 7.407], [0.403, 8.743, 5.408], [2.076, 5.134, 7.768], [9.358, 0.05, 8.619], [3.682, 5.298, 7.99], [0.218, 3.483, 5.215], [10.279, 6.094, 5.526], [7.656, 1.917, 5.288], [4.884, 8.389, 12.34], [9.085, 0.65, 14.631], [6.306, 5.599, 11.012], [1.264, 4.799, 11.942], [0.621, 7.326, 6.148], [3.986, 5.502, 9.564], [8.287, 6.072, 14.424], [5.154, 10.013, 10.111], [6.676, 9.795, 10.701], [2.228, 7.192, 5.938], [2.569, 1.959, 15.055], [4.264, 2.882, 6.099], [7.805, 0.562, 6.153], [8.265, 0.832, 7.698], [0.256, 2.2, 10.635], [5.528, 3.451, 9.775], [7.456, 5.091, 8.844], [6.435, 10.212, 6.149], [4.238, 3.925, 7.356], [0.2, 5.845, 11.363], [4.31, 6.599, 7.237], [0.894, 6.548, 10.07], [3.308, 7.849, 6.947], [9.92, 6.367, 14.202], [1.104, 7.823, 9.041], [1.022, 1.615, 15.263], [7.058, 3.302, 5.836], [8.029, 8.944, 10.565], [1.375, 1.382, 11.393], [5.545, 3.432, 5.22], [0.199, 7.421, 7.733], [9.186, 5.29, 10.88], [9.344, 7.605, 19.669], [4.795, 2.455, 17.264], [4.033, 4.077, 21.711], [0.151, 4.079, 23.186], [5.496, 9.29, 19.095], [3.119, 9.11, 14.285], [5.448, 5.832, 21.229], [2.918, 5.826, 21.423], [2.592, 0.575, 23.234], [4.365, 3.998, 19.45], [6.696, 2.326, 22.812], [8.251, 3.981, 17.747], [8.17, 5.827, 21.424], [6.697, 9.325, 22.812], [9.471, 4.063, 19.586], [1.462, 9.64, 17.748], [5.107, 4.834, 14.526], [7.842, 7.575, 23.236], [5.402, 4.08, 23.184], [5.445, 2.329, 21.226], [5.783, 3.547, 15.799], [1.448, 9.324, 22.813], [7.238, 2.846, 18.96], [2.113, 2.125, 18.496], [1.447, 5.825, 22.814], [4.034, 7.577, 21.713], [7.203, 1.377, 12.166], [1.255, 7.398, 18.854], [1.447, 2.326, 22.812], [0.151, 0.579, 23.185], [1.438, 9.609, 13.581], [9.284, 4.077, 21.712], [9.283, 7.578, 21.712], [0.15, 7.581, 23.188], [0.196, 2.33, 21.228], [6.352, 0.376, 18.096], [9.879, 0.632, 19.516], [-0.056, 9.227, 18.993], [5.232, 5.969, 18.866], [2.92, 9.326, 21.424], [9.117, 5.808, 17.59], [-0.068, 5.93, 19.116], [7.842, 0.575, 23.234], [6.47, 7.578, 18.468], [5.382, 0.301, 16.307], [6.315, 4.949, 17.432], [2.592, 7.573, 23.236], [2.919, 2.328, 21.423], [4.116, 7.714, 19.531], [8.169, 9.327, 21.424], [2.941, 3.804, 17.858], [2.593, 4.076, 23.237], [2.881, 3.382, 15.864], [9.283, 0.577, 21.711], [4.377, 0.482, 19.686], [5.489, 2.108, 19.133], [4.344, 9.329, 17.41], [4.032, 0.577, 21.711], [5.4, 0.581, 23.184], [0.198, 5.831, 21.229], [8.169, 2.328, 21.422], [5.4, 7.58, 23.187], [2.779, 8.022, 17.708], [0.197, 9.33, 21.228], [2.937, 2.511, 13.576], [9.798, 2.697, 17.248], [6.698, 5.825, 22.813], [5.448, 9.33, 21.229], [1.263, 4.521, 18.536], [2.46, 8.026, 15.764], [7.843, 4.075, 23.236], [0.262, 2.417, 19.021], [7.765, 3.46, 15.808], [6.324, 7.809, 12.783], [6.531, 9.39, 15.596], [4.262, 4.326, 11.97], [0.482, 10.016, 11.712], [7.982, 7.561, 16.553], [5.788, 1.718, 14.844], [9.651, 2.64, 15.013], [7.354, 3.805, 12.564], [3.648, 5.938, 17.67], [7.384, 10.095, 13.504], [0.227, 9.844, 15.69], [9.279, 9.171, 17.392], [6.583, 5.67, 13.248], [4.796, 9.857, 13.17], [3.682, 7.557, 13.092], [0.365, 5.052, 14.559], [9.898, 1.003, 9.829], [2.544, 4.663, 13.524], [4.923, 2.032, 12.422]]}, "notes_on_the_results": {"known_limit": "Where our DFT code holds a lanthanide's 4f shell in the core, it uses pslibrary's PAW files with an added f projector. That projector was set by agreement with VASP, so a repeat in VASP isn't wholly independent. "}, "run_times": ["melt and quench of 2 cells with the learned potential PET-MAD, 64 runs (164 atoms): 2,799 to 5,466 s each on 4 vCPUs (AMD EPYC, Intel Xeon).", "r²SCAN relaxation in our DFT code, 128 runs (164 atoms): 192 to 1,588 s each on 16 vCPUs (AMD EPYC, Intel Xeon).", "HSE06 single point in our DFT code, 4 runs (164 atoms): 889 to 1,066 s each on 16 vCPUs (Intel Xeon)."]}